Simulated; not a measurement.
{"formula": "NiPd3Sb2", "space_group": "Ibam", "property": "plasma frequency and Fermi velocity", "method": {"name": "r²SCAN", "program": "The DFT code and BoltzTraP2 26.3.1", "known_error": "In our tests on 28 metals, its plasma frequencies missed the measured ones by 13% in the median and were mostly too high, most of all in the magnets Fe and FeSn, at 1.7 and 2.6 times the measured."}, "notes": ["BoltzTraP2 interpolated the bands from 1173 irreducible k-points. The sums over the Fermi surface are at 300 K, without spin–orbit coupling. The plasma frequency is Drude's, unscreened. All electrons are taken to have one mean free path λ, which isn't calculated. Correlations that make electrons heavier are left out."], "structure": {"cell": {"a": 5.771, "b": 12.677, "c": 5.652}, "sites": [["Ni", "4a", 0, 0, 0.25], ["Pd", "4b", 0.5, 0, 0.25], ["Pd", "8j", 0.2368, 0.1555, 0], ["Sb", "8j", 0.2338, 0.8648, 0]], "relaxed_in": "r²SCAN", "starting_structure": "a calculated one from the Alexandria database"}, "values": {"plasma_frequency_eV": 4.99, "rms_fermi_velocity_1e5_m_per_s": 5.02, "resistivity_times_mean_free_path_1e-16_ohm_m2": 10.7, "lowest_plasma_frequency_eV": 4.02, "highest_plasma_frequency_eV": 5.42, "resistivity_times_mean_free_path_along_best_axis_1e-16_ohm_m2": 9.44, "resistivity_times_mean_free_path_along_worst_axis_1e-16_ohm_m2": 14.5}, "ground_state": {"method": "r²SCAN", "program": "dft", "energy_above_hull_meV_per_atom": 64, "magnetic_order": "none"}, "notes_on_the_results": {"notes": ["The plasma frequency is 5.42 eV along c, 5.40 along a and 4.02 along b, with a root mean square of 4.99. On their own k-mesh, these sums have 0.65 states per eV and atom at the Fermi level.", "The resistivity times λ is 9.44 × 10⁻¹⁶ Ω m² along a, 9.52 along c and 14.5 along b, with a harmonic mean of 10.7."]}, "run_times": {"this_property": ["r²SCAN single point with band energies, 8 runs (12 atoms, 240 k-points): from 15 s (bands at 320 k-points) to 39 s (bands at 587 k-points) on 16 vCPUs, summing to 3.9 min.", "BoltzTraP2, band interpolation and Boltzmann transport, 4 runs (12 atoms, 8 bands): from 6 s (77 irreducible k-points) to 12 s (1,173 irreducible k-points) on 4 vCPUs (AMD EPYC), summing to 34 s.", "Together these used 64 vCPU-minutes."]}}